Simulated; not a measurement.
{"formula": "Bi14MoO24", "space_group": "P1", "property": "surface energy and band edges", "of": {"face": "(1 1 2)", "terminations": ["BiO, with Bi2O2 at 0.67 Å and Bi2O4 at 1.11 Å beneath it as cut", "BiO, with Bi2O2 at 0.67 Å and BiO3 at 1.03 Å beneath it as cut"]}, "method": {"name": "r²SCAN on a slab, with HSE06 for the band edges that are marked so", "program": "dft", "known_error": "In our tests on ten faces, ionisation energies were on average 0.4 eV off in HSE06 and 0.8 in r²SCAN, and up to 1.1 and 1.7 too low (MgO), and seven faces' affinities 0.3 and 0.4 eV off on average, and up to 0.9 and 1.2; the surface energy is untested."}, "notes": ["The cut breaks 5.3 Bi–O (2.51 to 2.68 Å) bonds per nm², besides 9.8 Bi–O (2.70 to 3.03 Å) contacts, for the two new faces together.", "The slab's two sides differ, so its energy and stress are their means, and any pair of numbers is in the order of the terminations.", "The slab is bare and stoichiometric. A learned potential (PET-OMat) chose its cut and starting positions, from which r²SCAN relaxed it, with its middle held. A reconstruction may have been missed.", "The remaining notes are on the crystal's structure and ground state.", "With spin–orbit coupling a gap in r²SCAN is usually too narrow, so it needn't be nearer the real one than the gap without."], "caution": "Some of these results are doubtful; see the notes after them.", "values": {"mean_surface_energy_J_per_m2": 0.25, "ionisation_energy_eV": [5.46, 5.43], "electron_affinity_eV": [2.3, 2.27], "ionisation_energy_hse06_eV": [5.88, 5.85], "electron_affinity_hse06_eV": [2.08, 2.05], "mean_tensile_surface_stress_averaged_over_directions_N_per_m": 0.2, "outer_atoms_move_out_from_slab_middle_A": [{"Bi": -0.14, "O": -0.12}, {"O": -0.12, "Bi": -0.17}]}, "structure": {"cell": {"a": 8.767, "b": 8.793, "c": 10.585, "alpha": 65.77, "beta": 65.8, "gamma": 89.85}, "sites": [["Bi", "1a", 0, 0, 0], ["Bi", "1a", 0.0249, 0.4947, 0.6617], ["Bi", "1a", 0.1157, 0.9342, 0.3539], ["Bi", "1a", 0.1979, 0.4081, 0.9973], ["Bi", "1a", 0.25, 0.8349, 0.6611], ["Bi", "1a", 0.3368, 0.339, 0.3229], ["Bi", "1a", 0.4061, 0.8055, 0.0034], ["Bi", "1a", 0.5345, 0.7504, 0.318], ["Bi", "1a", 0.5992, 0.2128, -0.0007], ["Bi", "1a", 0.6788, 0.7156, 0.6681], ["Bi", "1a", 0.745, 0.1459, 0.3212], ["Bi", "1a", 0.8145, 0.6225, 0.9784], ["Bi", "1a", 0.9042, 0.0591, 0.6675], ["Bi", "1a", 0.942, 0.5545, 0.3175], ["Mo", "1a", 0.4839, 0.3031, 0.6315], ["O", "1a", 0.0099, 0.8743, 0.8229], ["O", "1a", 0.0727, 0.5807, 0.816], ["O", "1a", 0.0896, 0.399, 0.4183], ["O", "1a", 0.1386, 0.7688, 0.1698], ["O", "1a", 0.1646, 0.0316, 0.5088], ["O", "1a", 0.226, 0.7328, 0.5081], ["O", "1a", 0.2713, 0.209, 0.6973], ["O", "1a", 0.2882, 0.2733, 0.1709], ["O", "1a", 0.3545, 0.6484, 0.9067], ["O", "1a", 0.4717, 0.9462, 0.1619], ["O", "1a", 0.4674, 0.6065, 0.1565], ["O", "1a", 0.4873, 0.4663, 0.6887], ["O", "1a", 0.581, 0.3951, 0.4268], ["O", "1a", 0.5886, 0.9032, 0.4164], ["O", "1a", 0.5984, 0.1497, 0.7002], ["O", "1a", 0.645, 0.2733, 0.1527], ["O", "1a", 0.711, 0.8171, 0.8247], ["O", "1a", 0.769, 0.516, 0.8177], ["O", "1a", 0.7994, 0.7841, 0.1472], ["O", "1a", 0.8468, 0.1549, 0.9057], ["O", "1a", 0.8663, 0.9766, 0.5079], ["O", "1a", 0.9229, 0.6742, 0.5084], ["O", "1a", 0.9603, 0.0917, 0.1755], ["O", "1a", 0.9832, 0.4619, 0.1449]], "relaxed_in": "r²SCAN", "starting_structure": "a calculated one from the Materials Project", "slab": {"atoms": 156, "thickness_A": 20.1, "surface_cell": {"a": 10.68, "b": 12.4, "gamma": 89.9}}}, "ground_state": {"method": "r²SCAN", "program": "dft", "energy_above_hull_meV_per_atom": 0, "magnetic_order": "none"}, "notes_on_the_results": {"notes": ["Relaxing moves O atoms by up to 1.9 Å, so the values are of a face that has rearranged, and may no longer end as it was cut.", "The values leave out spin–orbit coupling, which takes the crystal's gap from 3.15 to 2.84 eV, and can move both band edges.", "The remaining notes are on the crystal's structure and ground state.", "The ground state's band edges weren't searched for again with spin–orbit coupling, so its gap with that may be too wide.", "Without spin–orbit coupling, a wide gap in r²SCAN of an oxide of Bi is typically within about 10% of the measured edge of absorption."]}, "run_times": {"this_property": ["The learned potential PET-OMat, first guess at the structure, which DFT may not use (39 atoms): 19 s on 4 vCPUs (AMD EPYC).", "The learned potential PET-OMat, screening and relaxations of candidate slabs, 7 runs: from 2.2 min (at most 128 atoms, 1 face) to 11 min (at most 128 atoms, 12 faces) on 16 vCPUs, summing to 30 min.", "r²SCAN single point, 17 runs: from 23 s (39 atoms, 24 k-points) to 12 min (117 atoms, 42 k-points, cell with vacuum) on 16 vCPUs, summing to 51 min.", "r²SCAN single point, 4 runs: from 60 s (39 atoms, 20 k-points) to 6.8 min (117 atoms, 4 k-points, cell with vacuum) on 4 vCPUs (Intel Xeon), summing to 11 min.", "r²SCAN single point (117 atoms, 4 k-points, cell with vacuum): 5 s on one H100 GPU.", "r²SCAN relaxation in a fixed cell (117 atoms, 4 k-points, cell with vacuum, 10 steps): 8 s on one H100 GPU.", "r²SCAN relaxation in a fixed cell (117 atoms, 4 k-points, cell with vacuum, 10 steps): 2.5 min on 16 vCPUs (AMD EPYC).", "r²SCAN relaxation in a fixed cell, 2 runs (156 atoms, 4 k-points, cell with vacuum): 3.0 min (7 steps) and 4.0 min (8 steps) on 16 vCPUs (AMD EPYC).", "r²SCAN single point with band energies, 3 runs: from 15 s (39 atoms, 12 k-points, bands at 1 k-point) to 5.0 min (156 atoms, 4 k-points, bands at 14 k-points, cell with vacuum) on 16 vCPUs, summing to 9.8 min.", "HSE06 single point with band energies (39 atoms, 12 k-points, bands at 5 k-points): 72 s on 32 vCPUs (AMD EPYC).", "HSE06 single point, 2 runs (117 atoms, 2 k-points, cell with vacuum): 2.8 to 3.4 min each on 16 vCPUs (AMD EPYC).", "Together these used 30 vCPU-hours and 13 s of an H100.", "These runs were for 6 cuts of its faces together."]}}